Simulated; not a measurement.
{"formula": "V2MnFeIr2Al2", "space_group": "P-4m2", "property": "Bader charges", "method": {"name": "r²SCAN, with Bader's analysis of the density", "program": "our DFT code", "known_error": "In our tests on over 100 crystals, our DFT code's and VASP's mean charges of an element differed by 0.01 e in the median, and by about 0.3 e at most, in perchlorates, where our DFT code's match a calculation with all the electrons."}, "notes": ["A Bader charge is not an oxidation state: in a salt it's usually smaller, and in an alloy it also counts how the atoms share the space.", "Our own script averages the atoms' charges, and gives any maximum of the density on a bond between two like atoms of a non-metal or metalloid to those atoms.", "Electrons between the atoms, as in an electride, count as an atom's unless the density has a maximum there.", "The values leave out spin–orbit coupling.", "The remaining notes are on the crystal's structure and ground state.", "r²SCAN puts the magnetic metals Cr, Fe and Co too low in energy beside many of their compounds, so one that has been made can seem unstable, most of all where that element is among its competing phases.", "r²SCAN can give a metal moments that are too large, or that the real one lacks, and can choose the wrong order."], "structure": {"cell": {"a": 4.173, "c": 5.895}, "sites": [["V", "2g", 0, 0.5, 0.2484], ["Mn", "1a", 0, 0, 0], ["Fe", "1c", 0.5, 0.5, 0.5], ["Ir", "1b", 0.5, 0.5, 0], ["Ir", "1d", 0, 0, 0.5], ["Al", "2g", 0, 0.5, 0.7499]], "relaxed_in": "r²SCAN", "starting_structure": "a calculated one from the Open Quantum Materials Database"}, "values": {"mean_charges_e": {"V": 1.17, "Mn": -0.35, "Fe": -0.41, "Ir": -2.86, "Al": 2.06}, "mean_basin_volumes_Å3": {"V": 9.1, "Mn": 13.1, "Fe": 13.2, "Ir": 24.2, "Al": 4.9}}, "ground_state": {"method": "r²SCAN", "program": "our DFT code", "energy_above_hull_meV_per_atom": 49, "magnetic_order": "antiferromagnetic"}, "run_times": {"this_property": ["Our DFT code, r²SCAN single point with Bader charges (16 atoms, 432 k-points, spin-polarised): 75 s on 16 vCPUs (AMD EPYC)."]}}